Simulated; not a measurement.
{"formula": "Th4PdPt3", "space_group": "Pmm2", "property": "relaxed structure and formation energy", "method": {"name": "r²SCAN", "program": "our DFT code", "known_error": "On alloys and other crystals with few anions or none in our tests, it missed measured formation enthalpies by 0.05 eV per atom and volumes by 1.5% on average. Its competing phases and elements may have used any of our builds. Put on one zero, their energies agreed within 0.13 meV per atom in nine of ten, but about one magnetic run in fifty ended in another state."}, "notes": ["A learned potential took the relaxation's first steps, and DFT finished it. No distortion of lower symmetry was looked for, except any that an order of spins or orbitals brings, so the crystal may be unstable against one.", "The values with spin–orbit coupling rest on a further run, with no atom moved. All the others leave it out. In our tests on ThN and ThTe, the coupling raised the formation energy by 0.01 eV per atom in our DFT code, but by 0.06 and 0.03 in VASP.", "The hull is built from a list of measured and predicted phases of these elements, in the same method. Most of those were relaxed by a learned potential and then loosely by DFT, which in a few left the potential's cell as it was.", "In our tests the cohesive energies of 22 transition metals missed by 0.4 eV per atom on average, and a compound carries its elements' errors in proportion.", "In our tests the cohesive energies of Th to Cm missed by up to 1 eV per atom.", "The states at the Fermi level are averaged over about 0.1 eV.", "A label such as Th1 counts that element's sites, in the structure's order.", "The formation energy is relative to fcc Th, fcc Pd (ferromagnetic in r²SCAN, unlike the real metal; the moments lower that metal by about 10 meV per Pd atom) and fcc Pt.", "Our list of phases has no other structure of this formula, so none was compared.", "Thorium has no stable isotope, so this crystal is radioactive."], "values": {"formation_energy_eV_per_atom": -1.174, "energy_above_hull_meV_per_atom": 0, "cohesive_energy_eV_per_atom": 6.79, "band_gap_eV": 0.0, "states_at_fermi_level_per_eV_per_atom": 0.61, "unenhanced_sommerfeld_coefficient_mJ_per_K2_per_mol_of_atoms": 1.43, "density_g_per_cm3": 13.63, "volume_Å3_per_atom": 24.68, "magnetic_order": "none", "formation_energy_with_spin_orbit_eV_per_atom": -1.183, "band_gap_with_spin_orbit_eV": 0.0, "states_at_fermi_level_with_spin_orbit_per_eV_per_atom": 0.59, "dimensions_of_bonding": 3, "is_polar": true, "nearest_neighbours_Å": {"Th–Pt": 3.0, "Th–Pd": 3.01}, "neighbours": {"Th1": "6 Pt (4 at 3.00 and 2 at 3.25 Å), 1 Pd at 3.09 Å and 8 Th (2 at 3.78, 2 at 3.93 and 4 at 3.95 Å)", "Th2": "7 Pt (4 at 3.01, 1 at 3.04 and 2 at 3.29 Å) and 8 Th (2 at 3.78, 4 at 3.92 and 2 at 3.93 Å)", "Th3": "5 Pt at 3.01 Å, 2 Pd at 3.24 Å and 8 Th (2 at 3.80, 4 at 3.92 and 2 at 3.93 Å)", "Th4": "3 Pt (1 at 3.01 and 2 at 3.25 Å), 4 Pd at 3.01 Å and 8 Th (2 at 3.80, 2 at 3.93 and 4 at 3.95 Å)", "Pd": "7 Th (4 at 3.01, 1 at 3.09 and 2 at 3.24 Å) and 2 Pt at 3.06 Å", "Pt1": "7 Th (4 at 3.01, 1 at 3.04 and 2 at 3.25 Å) and 2 Pd at 3.06 Å", "Pt2 and Pt3": "7 Th at 3.00 to 3.29 Å and 2 Pt at 3.12 Å"}, "shortest_distances_of_other_pairs_Å": {"Pd–Pd": 3.93}, "lowest_mixture_of_other_formulas": [{"formula": "ThPt", "space_group": "Cmcm", "share_of_atoms": 0.5, "formation_energy_eV_per_atom": -1.308, "structure_is_from": "the Materials Project"}, {"formula": "Th2PdPt", "space_group": "P2_1/m", "share_of_atoms": 0.5, "formation_energy_eV_per_atom": -1.04, "structure_is_from": "Alexandria"}], "energy_above_that_mixture_meV_per_atom": 0}, "structure": {"cell": {"a": 3.926, "b": 4.46, "c": 11.274}, "sites": [["Th", "1a", 0, 0, 0], ["Th", "1b", 0, 0.5, 0.2703], ["Th", "1c", 0.5, 0, 0.497], ["Th", "1d", 0.5, 0.5, 0.7695], ["Pd", "1a", 0, 0, 0.7259], ["Pt", "1b", 0, 0.5, 0.5395], ["Pt", "1c", 0.5, 0, 0.2298], ["Pt", "1d", 0.5, 0.5, 0.0364]], "relaxed_in": "r²SCAN", "before_relaxation": {"source": "a calculated one from the Alexandria database", "space_group": "Pmm2", "cell": {"a": 3.939, "b": 4.47, "c": 11.283}, "sites": [["Th", "1a", 0, 0, 0], ["Th", "1b", 0, 0.5, 0.2715], ["Th", "1c", 0.5, 0, 0.4973], ["Th", "1d", 0.5, 0.5, 0.7708], ["Pd", "1a", 0, 0, 0.7268], ["Pt", "1b", 0, 0.5, 0.5401], ["Pt", "1c", 0.5, 0, 0.2307], ["Pt", "1d", 0.5, 0.5, 0.037]]}}, "notes_on_the_results": {"notes": ["The relaxed crystal is itself among the listed phases, one from Alexandria.", "No lower state came from starting with parallel spins."]}, "run_times": {"relaxation_and_ground_state": ["The learned potential PET-MAD, first guess at the structure, which DFT may not use (8 atoms): 17 s on 4 vCPUs (AMD EPYC).", "Our DFT code, r²SCAN single point, 5 runs (8 atoms): from 9 s (168 k-points, light settings) to 22 s (432 k-points) on 4 vCPUs (AMD EPYC), summing to 81 s.", "Our DFT code, r²SCAN relaxation, 2 runs (8 atoms): 14 s (210 k-points, 7 steps) and 17 s (432 k-points, 5 steps) on 16 vCPUs (AMD EPYC).", "Our DFT code, r²SCAN single point with band energies (8 atoms, 240 k-points, bands at 225 k-points): 11 s on 16 vCPUs (AMD EPYC).", "Our DFT code, r²SCAN single point with density of states (8 atoms, 120 k-points, 960-point k-mesh for the density of states): 11 s on 16 vCPUs (AMD EPYC).", "Our DFT code, r²SCAN+SOC single point with density of states (8 atoms, 120 k-points, 960-point k-mesh for the density of states): 31 s on 16 vCPUs (AMD EPYC).", "Together these used 29 vCPU-minutes."]}}